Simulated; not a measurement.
{"material": "Sb on InGaAs₂(001)", "family": "semiconductors under one contact", "design": {"semiconductor": "InGaAs2", "face": "(001)", "contact": "Sb"}, "name": "Sb on InGaAs₂(001)", "semiconductor": "InGaAs2", "semiconductor_face": "(001)", "contact": "Sb", "contact_structure": "arsenic type", "contact_space_group": "R-3m", "spin": "none, so any magnetic order is left out", "terminating_element": null, "segregated_element": null, "method": "Periodic cells of alternating semiconductor and contact, each with two interfaces and its own orientation of the contact, which takes the strain. The learned potential PET-MAD chose each cell's endings and arrangement. Our DFT code then relaxed all but the semiconductor's middle in r²SCAN (PAW, 480 eV). A barrier joins r²SCAN's Fermi level to the bulk's HSE06 band edges through the electrostatic potential in that middle, with spin–orbit coupling in the valence edge. It and the interface energy are means of the cell's two interfaces. The interface energy is against the bulk semiconductor and the strained contact, whose strain energy is the learned potential's, at the chemical potentials given, which are in the middle of any range that is left free, and against the pure element for any added atoms. That with no reservoir has each cell at the potentials that favour it least, of those that the two crystals allow with the difference between the two mixed elements held as given. A relaxation has settled once its forces are under 0.12 eV/Å and the next step promises under 0.03 eV, or once they are under 0.35 eV/Å and two steps have gained under 0.03 eV.", "check_against_measurements": {"summary": "The calculated electron barriers were compared with 84 published values, for cleanly laid metals and a few silicides on 16 semiconductors, and their difference between two semiconductors under one contact was 0.42 eV off (root mean square), or 0.38 eV without two partly finished cases. Diamond, SiC, GaN and ZnO were then set aside, as their barriers had been 0.6 to 1.2 eV off in separate checks of changing the contact, and on the other eleven it was 0.30 eV off, against 0.58 eV for predicting none, with barriers that were 0.16 eV too low on average, and nearly 0.4 eV on ZnS, ZnTe and CdTe. The difference between two contacts on one III–V crystal was worse than predicting none, and so was that between two nitrides or other such compounds on Si or Ge. On Ge, counting a later comparison, six of the seven contacts that were calculated under 0.35 eV measure 0.49 to 0.60. The ordered alloys, InAs, GaSb, AlSb, AlP, BP, BAs, BeTe, CdSe, the polar faces of CdS, compound contacts on any of these but Si and Ge, hole barriers, interface energies and the effect of changing the face are unchecked.", "properties": {"electron barrier": {"bar": "missed, with an error in a change of 0.42 eV, against a bar of 0.40 and 1.50 for predicting no change, once two partly finished cases are counted", "least_change_taken_as_resolved": "0.45 eV"}}, "failed": {"a barrier's change between two contacts on one III–V crystal": "an error in a change of 0.22 eV, against a bar of 0.40 and 0.17 for predicting no change", "a barrier's change between two nitrides or other such compounds on Si or Ge": "an error in a change of 0.36 eV, against a bar of 0.40 and 0.26 for predicting no change"}}, "notes": ["with one cell, the barrier is that of the arrangement found, and another search could give a different one", "arsenic's chemical potential is against its layers as r²SCAN relaxed them, which lie much further apart than in grey arsenic", "every interface is clean and at 0 K; the search lets the outer 3 to 4 Å of each crystal mix, which for a reactive metal can take up most or all of the contact, as that may be only 11 Å thick", "the search is short and can miss the lowest arrangement, and the barriers have no image lowering or band bending", "the k-mesh is shifted to leave out the zone's centre, so states at a band's very edge aren't sampled; a negative barrier means that the Fermi level lies in the band, and its size is rough", "VASP supplied the band edges' small steps from the k-mesh to the true extrema, and the spin–orbit shift", "the two mixed elements' chemical potentials differ as the energies of formation of InAs and GaAs do, or as nearly as the contact allows", "InGaAs₂ is an ordered crystal, which stands for the alloy with equal parts"], "caution": "Some of these results are doubtful; see the notes after them.", "electron_barrier_eV": -0.22, "hole_barrier_eV": 0.74, "hse06_band_gap_eV": 0.52, "interface_energy_J_per_m2": 0.46, "interface_energy_with_no_reservoir_J_per_m2": 0.59, "values_are": "means over the cells", "cells_without_a_result": 0, "barrier_standard_error_eV": 0.14, "barrier_standard_error_is": "from the 0.14 eV by which such a contact's cells usually scatter", "chemical_potentials_against_the_elements_eV": {"In": -0.36, "Ga": -0.49, "As": -0.36, "Sb": 0.0}, "cells": [{"contact_face": "(10-11)", "contact_strains_percent": [2.3, -4.3], "area_angstrom2": 69.0, "formula": "As32Ga16In19Sb37", "electron_barrier_eV": -0.22, "hole_barrier_eV": 0.74, "interface_energy_J_per_m2": 0.46, "rough_electron_barriers_at_the_semiconductors_upper_and_lower_faces_from_the_field_in_its_middle_eV": [-0.11, -0.33], "k_mesh": [4, 4, 1], "largest_force_eV_per_angstrom": 0.039, "relaxation_settled": true, "thickest_mixed_layer_angstrom": 0.4, "contact_atoms": 37, "contact_atoms_over_3.6_angstrom_from_the_semiconductors": 29, "structure_from_the_learned_potential": {"lattice_angstrom": [[8.308, 0.0, 0.0], [0.0, 8.308, 0.0], [2.543, 0.905, 42.145]], "species": ["Sb", "Sb", "Sb", "Sb", "Sb", "Sb", "Sb", "Sb", "In", "In", "Sb", "In", "As", "As", "As", "As", "Ga", "Ga", "Ga", "Ga", "As", "As", "As", "As", "In", "In", "In", "In", "As", "As", "As", "As", "Ga", "Ga", "Ga", "Ga", "As", "As", "As", "As", "In", "In", "In", "In", "As", "As", "As", "As", "Ga", "Ga", "Ga", "Ga", "As", "As", "As", "As", "In", "In", "In", "In", "As", "As", "As", "As", "Ga", "Ga", "Ga", "Ga", "As", "As", "As", "As", "In", "In", "In", "In", "Sb", "Sb", "Sb", "Sb", "Sb", "Sb", "Sb", "Sb", "Sb", "Sb", "Sb", "Sb", "Sb", "Sb", "Sb", "Sb", "Sb", "Sb", "Sb", "Sb", "Sb", "Sb", "Sb", "Sb", "Sb", "Sb", "Sb", "Sb"], "cartesian_positions_angstrom": [[3.391, 6.328, -14.291], [3.322, 2.282, -14.214], [7.286, 4.188, -14.316], [7.47, 0.078, -14.161], [1.197, 5.939, -12.53], [1.145, 2.986, -12.42], [5.393, 0.029, -12.188], [5.382, 4.238, -12.194], [6.309, 2.12, -10.523], [6.308, 6.297, -10.44], [2.173, 1.475, -10.115], [2.186, 6.776, -10.051], [4.3, 6.266, -8.661], [-0.012, 2.042, -8.69], [4.284, 2.08, -8.645], [8.296, 6.269, -8.697], [-0.046, -0.028, -7.263], [8.328, 4.19, -7.33], [4.189, -0.007, -7.253], [4.134, 4.195, -7.298], [6.231, 8.316, -5.889], [6.24, 4.14, -5.962], [2.072, 0.002, -5.942], [2.072, 4.156, -5.942], [6.231, 6.231, -4.323], [6.231, 2.077, -4.323], [2.077, 6.231, -4.323], [2.077, 2.077, -4.323], [0.0, 6.231, -2.726], [8.308, 2.077, -2.726], [4.154, 6.231, -2.726], [4.154, 2.077, -2.726], [0.0, 0.0, -1.363], [8.308, 4.154, -1.363], [4.154, 0.0, -1.363], [4.154, 4.154, -1.363], [6.231, 8.308, 0.0], [6.231, 4.154, 0.0], [2.077, 0.0, 0.0], [2.077, 4.154, 0.0], [6.231, 6.231, 1.597], [6.231, 2.077, 1.597], [2.077, 6.231, 1.597], [2.077, 2.077, 1.597], [0.0, 6.231, 3.195], [8.308, 2.077, 3.195], [4.154, 6.231, 3.195], [4.154, 2.077, 3.195], [0.0, 0.0, 4.557], [8.308, 4.154, 4.557], [4.154, 0.0, 4.557], [4.154, 4.154, 4.557], [6.232, 8.315, 5.928], [6.232, 4.161, 5.928], [2.078, -0.017, 5.928], [2.078, 4.137, 5.928], [2.074, 2.058, 7.52], [6.228, 2.087, 7.52], [2.074, 6.212, 7.52], [6.228, 6.241, 7.52], [8.305, 2.027, 9.129], [8.305, 6.182, 9.129], [4.151, 6.265, 9.13], [4.151, 2.111, 9.13], [0.011, 8.251, 10.481], [0.011, 4.097, 10.482], [4.166, 0.04, 10.483], [4.165, 4.194, 10.484], [2.083, 0.113, 11.869], [2.083, 4.266, 11.87], [6.238, 4.016, 11.871], [6.239, 8.17, 11.87], [1.927, 2.221, 13.479], [1.925, 6.375, 13.478], [6.074, 1.908, 13.478], [6.078, 6.062, 13.479], [3.994, 1.194, 15.31], [3.996, 5.352, 15.312], [8.151, 2.913, 15.317], [8.15, 7.074, 15.313], [4.945, 7.308, 17.127], [4.937, 3.155, 17.123], [0.79, 0.958, 17.135], [0.784, 5.11, 17.123], [6.845, 1.106, 18.958], [2.694, 3.008, 18.957], [6.843, 5.257, 18.952], [2.702, 7.155, 18.96], [7.952, 3.139, 20.676], [3.812, 5.123, 20.686], [7.954, 7.291, 20.668], [3.793, 0.971, 20.675], [5.771, 3.071, 22.594], [1.633, 5.19, 22.609], [5.771, 7.218, 22.581], [1.606, 1.029, 22.59], [6.934, 5.15, 24.241], [2.753, 7.28, 24.286], [6.852, 0.992, 24.308], [2.703, 3.084, 24.303], [4.79, 5.189, 26.146], [0.569, 7.298, 26.209], [4.704, 1.05, 26.292], [0.487, 2.978, 26.202]]}, "structure_relaxed_in_r2scan": {"lattice_angstrom": [[8.308, 0.0, 0.0], [0.0, 8.308, 0.0], [2.569, 0.811, 42.242]], "species": ["Sb", "Sb", "Sb", "Sb", "Sb", "Sb", "Sb", "Sb", "In", "In", "Sb", "In", "As", "As", "As", "As", "Ga", "Ga", "Ga", "Ga", "As", "As", "As", "As", "In", "In", "In", "In", "As", "As", "As", "As", "Ga", "Ga", "Ga", "Ga", "As", "As", "As", "As", "In", "In", "In", "In", "As", "As", "As", "As", "Ga", "Ga", "Ga", "Ga", "As", "As", "As", "As", "In", "In", "In", "In", "As", "As", "As", "As", "Ga", "Ga", "Ga", "Ga", "As", "As", "As", "As", "In", "In", "In", "In", "Sb", "Sb", "Sb", "Sb", "Sb", "Sb", "Sb", "Sb", "Sb", "Sb", "Sb", "Sb", "Sb", "Sb", "Sb", "Sb", "Sb", "Sb", "Sb", "Sb", "Sb", "Sb", "Sb", "Sb", "Sb", "Sb", "Sb", "Sb"], "cartesian_positions_angstrom": [[3.326, 6.322, -14.363], [3.259, 2.264, -14.292], [7.237, 4.151, -14.331], [7.443, 0.08, -14.201], [1.152, 5.932, -12.558], [1.084, 2.97, -12.501], [5.409, 0.022, -12.189], [5.355, 4.218, -12.182], [6.295, 2.114, -10.544], [6.318, 6.277, -10.497], [2.169, 1.498, -10.131], [2.182, 6.785, -10.085], [4.307, 6.263, -8.679], [-0.01, 2.037, -8.69], [4.283, 2.064, -8.636], [8.293, 6.26, -8.703], [-0.042, -0.033, -7.277], [8.326, 4.183, -7.339], [4.198, -0.022, -7.254], [4.127, 4.196, -7.315], [6.24, 8.314, -5.879], [6.235, 4.145, -5.96], [2.075, -0.0, -5.939], [2.069, 4.157, -5.935], [6.231, 6.231, -4.323], [6.231, 2.077, -4.323], [2.077, 6.231, -4.323], [2.077, 2.077, -4.323], [0.0, 6.231, -2.726], [8.308, 2.077, -2.726], [4.154, 6.231, -2.726], [4.154, 2.077, -2.726], [0.0, 0.0, -1.363], [8.308, 4.154, -1.363], [4.154, 0.0, -1.363], [4.154, 4.154, -1.363], [6.231, 8.308, 0.0], [6.231, 4.154, 0.0], [2.077, 0.0, 0.0], [2.077, 4.154, 0.0], [6.231, 6.231, 1.597], [6.231, 2.077, 1.597], [2.077, 6.231, 1.597], [2.077, 2.077, 1.597], [0.0, 6.231, 3.195], [8.308, 2.077, 3.195], [4.154, 6.231, 3.195], [4.154, 2.077, 3.195], [0.0, 0.0, 4.557], [8.308, 4.154, 4.557], [4.154, 0.0, 4.557], [4.154, 4.154, 4.557], [6.232, 8.356, 5.923], [6.231, 4.201, 5.922], [2.076, 0.021, 5.926], [2.076, 4.175, 5.925], [2.074, 2.103, 7.53], [6.228, 2.135, 7.526], [2.074, 6.257, 7.53], [6.228, 6.289, 7.524], [8.302, 2.119, 9.13], [8.301, 6.272, 9.129], [4.154, 6.347, 9.124], [4.154, 2.194, 9.125], [0.009, 8.349, 10.501], [0.012, 4.196, 10.503], [4.141, 0.129, 10.495], [4.141, 4.284, 10.497], [2.069, 0.315, 11.859], [2.07, 4.474, 11.863], [6.232, 4.189, 11.87], [6.23, 8.345, 11.868], [2.192, 2.466, 13.532], [2.188, 6.627, 13.542], [5.93, 2.111, 13.494], [5.929, 6.266, 13.492], [4.003, 1.039, 15.281], [4.003, 5.194, 15.282], [8.207, 2.822, 15.247], [8.2, 6.988, 15.253], [4.96, 7.074, 17.227], [4.951, 2.916, 17.229], [0.699, 0.799, 17.066], [0.686, 4.948, 17.049], [6.769, 0.936, 18.942], [2.748, 2.897, 19.043], [6.766, 5.086, 18.937], [2.761, 7.037, 19.045], [7.955, 2.955, 20.701], [3.839, 4.975, 20.782], [7.951, 7.11, 20.686], [3.819, 0.826, 20.761], [5.785, 2.953, 22.606], [1.601, 5.07, 22.639], [5.775, 7.105, 22.588], [1.573, 0.893, 22.608], [6.937, 5.03, 24.272], [2.741, 7.154, 24.333], [6.841, 0.866, 24.344], [2.672, 2.949, 24.334], [4.782, 5.086, 26.166], [0.576, 7.184, 26.263], [4.671, 0.941, 26.299], [0.465, 2.868, 26.24]]}}], "notes_on_the_results": {"notes": ["at electron barriers under 0.17 eV the Fermi level is inside r²SCAN's own conduction band, whose electrons may hold the barrier up", "the search could add or remove atoms at the chemical potentials given, as if from a reservoir, and the interface energy includes what that gained; had the two crystals been their only source, with pure elements left over or the alloy's proportions shifted, the same cells would give 0.59 J/m², or less if those elements reacted in turn", "along (001) this ordered alloy is a stack of pure planes, and the search tried only three of each face's four endings, so which parent compound's layer meets the contact, and a surplus of up to a plane, may come from that limit or from only a slight preference", "the calculated gap is 0.2 to 0.4 eV narrower than the measured one"]}, "run_times": ["structure search with the learned potential PET-MAD, 2 runs (104 to 124 atoms): 366 to 481 s each on 16 vCPUs (AMD EPYC).", "r²SCAN relaxation in our DFT code (104 atoms): 244 s on 16 vCPUs (AMD EPYC).", "r²SCAN single point in our DFT code (104 atoms): 627 s on 16 vCPUs (AMD EPYC)."]}